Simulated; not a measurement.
{"formula": "BaCu2SiTe4", "space_group": "I222", "property": "Seebeck coefficient against doping and temperature", "of": {"carriers": "electrons"}, "method": {"name": "Boltzmann equation at a constant relaxation time, on HSE06's bands with spin–orbit coupling, as our own script fitted them to its levels and r²SCAN's", "program": "The DFT code and BoltzTraP2 26.3.1", "known_error": "In our tests on five undoped semimetals at 300 K, it had the wrong sign in two, and missed the measured coefficients by 8 to 79 μV/K, while it gave another, Fe₂VAl, a false gap of about 1 eV. In later tests with the DFT code on ScAs and WSi₂, whose bands overlap by over 1 eV, it had the right signs, and missed their small coefficients by up to 7 μV/K. In our tests on 16 doped crystals with gaps under 1 eV in r²SCAN, it missed 66 measured coefficients by 20 μV/K in the median, and nine in ten by under 70."}, "notes": ["BoltzTraP2 interpolated the bands from 113 k-points that symmetry leaves distinct, and misses further points near the edges by about 2 meV.", "The undoped values hang on the gap, and the coefficient above all on the assumption that electrons and holes have the same relaxation time. At 300 and 600 K they hold only for a perfect crystal, since a real one's defects can outnumber so few carriers. At 300 K the coefficient can be tens of μV/K off, since the sums count no state over 18 kT from the Fermi level.", "Each mass is that of one parabolic band with as many electrons and the same conductivity or Seebeck coefficient. Those are of the electrons alone, and count the undoped crystal's own among them.", "The values without an axis are for grains of all orientations side by side.", "While one sign of carrier conducts, the coefficient depends on how the relaxation time changes with energy, and not on its length. The second set of values has scattering in proportion to the density of states, which in doped crystals missed measurements by more, nearly always falling short, and sometimes had the wrong sign.", "The highest power factor is sought among the dopings of 10¹⁷ to 10²¹ per cm³ that give the coefficient the carriers' own sign, and leave the Fermi level within 0.5 eV of the gap.", "Doping only moves the Fermi level in the static crystal's bands, which is crude at 10²¹ per cm³. Phonon drag and polarons are left out, and whether the crystal can be so doped or so heated isn't calculated.", "The remaining notes are on the crystal's structure and ground state.", "The ground state's two gaps alone don't show whether spin–orbit coupling has inverted the bands.", "r²SCAN+rVV10 puts Cu's and Ag's filled d levels too high, so such a compound's gap is typically 0.6 to 1.1 eV too narrow, and can close."], "caution": "Some of these results are doubtful; see the notes after them.", "structure": {"cell": {"a": 6.984, "b": 8.055, "c": 8.692}, "sites": [["Ba", "2a", 0, 0, 0], ["Cu", "4j", 0, 0.5, 0.1469], ["Si", "2c", 0, 0, 0.5], ["Te", "8k", 0.2126, 0.1805, 0.6657]], "relaxed_in": "r²SCAN+rVV10", "starting_structure": "a calculated one from the Alexandria database"}, "values": {"net_doping_per_cm3": [1e+18, 1e+19, 1e+20, 1e+21], "seebeck_coefficient_microvolt_per_K": {"300 K": [-349, -162, -44, null], "600 K": [-432, -242, -86, null], "900 K": [-281, -289, -121, null]}, "seebeck_coefficient_with_scattering_by_density_of_states_microvolt_per_K": {"300 K": [-306, -126, -23, null], "600 K": [-386, -197, -49, null], "900 K": [-310, -240, -74, null]}, "seebeck_coefficient_by_axis_microvolt_per_K": {"a": {"300 K": [-350, -163, -44, null], "600 K": [-434, -243, -86, null], "900 K": [-364, -291, -122, null]}, "b": {"300 K": [-350, -164, -46, null], "600 K": [-431, -245, -88, null], "900 K": [-158, -288, -124, null]}, "c": {"300 K": [-348, -161, -43, null], "600 K": [-430, -240, -84, null], "900 K": [-305, -287, -119, null]}}, "conductivity_over_relaxation_time_1e18_per_ohm_m_s": {"300 K": [0.088, 0.88, 7.9, null], "600 K": [0.086, 0.85, 7.8, null], "900 K": [0.14, 0.82, 7.5, null]}, "conductivity_over_relaxation_time_by_axis_1e18_per_ohm_m_s": {"a": {"300 K": [0.092, 0.93, 8.4, null], "600 K": [0.091, 0.9, 8.3, null], "900 K": [0.13, 0.87, 8.0, null]}, "b": {"300 K": [0.065, 0.65, 6.1, null], "600 K": [0.064, 0.63, 6.0, null], "900 K": [0.12, 0.62, 5.8, null]}, "c": {"300 K": [0.11, 1.1, 9.3, null], "600 K": [0.1, 1.0, 9.1, null], "900 K": [0.16, 0.97, 8.7, null]}}, "undoped_seebeck_coefficient_microvolt_per_K": {"300 K": -171, "600 K": -92, "900 K": -71}, "undoped_seebeck_coefficient_with_scattering_by_density_of_states_microvolt_per_K": {"300 K": -446, "600 K": -250, "900 K": -188}, "undoped_seebeck_coefficient_by_axis_microvolt_per_K": {"a": {"300 K": -631, "600 K": -335, "900 K": -236}, "b": {"300 K": 258, "600 K": 152, "900 K": 108}, "c": {"300 K": -256, "600 K": -148, "900 K": -117}}, "undoped_conductivity_over_relaxation_time_1e18_per_ohm_m_s": {"300 K": 1.1e-05, "600 K": 0.0088, "900 K": 0.1}, "undoped_conductivity_over_relaxation_time_by_axis_1e18_per_ohm_m_s": {"a": {"300 K": 8.4e-06, "600 K": 0.0071, "900 K": 0.087}, "b": {"300 K": 1.1e-05, "600 K": 0.0093, "900 K": 0.11}, "c": {"300 K": 1.2e-05, "600 K": 0.0098, "900 K": 0.11}}, "undoped_carriers_of_each_sign_per_cm3": {"300 K": 71000000000000.0, "600 K": 6e+16, "900 K": 7.5e+17}, "fermi_level_above_the_conduction_band_bottom_eV": {"300 K": [-0.04, 0.04, 0.23, null], "600 K": [-0.13, 0.0, 0.22, null], "900 K": [-0.22, -0.06, 0.2, null]}, "conductivity_mass_in_electron_masses": {"300 K": [0.32, 0.32, 0.35, null], "600 K": [0.33, 0.33, 0.36, null], "900 K": [0.34, 0.35, 0.38, null]}, "seebeck_mass_in_electron_masses": {"300 K": [0.32, 0.32, 0.32, null], "600 K": [0.32, 0.32, 0.32, null], "900 K": [0.32, 0.32, 0.33, null]}, "highest_power_factor_over_relaxation_time_1e10_W_per_m_K2_s": {"300 K": 2.4, "600 K": 6.3, "900 K": 11}, "doping_at_that_power_factor_per_cm3": {"300 K": 1e+19, "600 K": 4e+19, "900 K": 7e+19}, "seebeck_coefficient_at_that_power_factor_microvolt_per_K": {"300 K": -141, "600 K": -136, "900 K": -140}, "gap_of_these_bands_eV": 0.59}, "ground_state": {"method": "r²SCAN+rVV10", "program": "dft", "energy_above_hull_meV_per_atom": 84, "magnetic_order": "none"}, "notes_on_the_results": {"notes": ["The bands are r²SCAN's, corrected by a fit to HSE06's own levels at 37 k-points. Near the edges the fit misses a point that is left out of it by about 2 meV, on average.", "The bands have a gap of 0.59 eV, against a gap of 0.09 eV in r²SCAN with spin–orbit coupling. HSE06 was made self-consistent on a thin k-mesh, which can widen a narrow gap by about 0.05 eV.", "Within 0.3 eV of their bottom, the conduction bands have minima at the zone-boundary point k = (0, 0, 1) (one valley). Here k is in the reciprocal axes of the conventional cell. Valleys with a barrier of under 15 meV between them count as one.", "If the real crystal has a gap, even HSE06 may leave it too narrow or closed, since the structure was relaxed without one, which can move the bonds that set it.", "The undoped crystal's own electrons and holes change the coefficient by 10 μV/K or more up to 10¹⁸ per cm³ at 900 K, and the second set's often at heavier doping and lower temperature too. Those values hang on the gap, and on giving electrons and holes the same relaxation time.", "A null Seebeck coefficient at one doping is where the Fermi level would lie over 0.5 eV beyond the gap, which wasn't calculated."]}, "run_times": {"this_property": ["r²SCAN single point, 3 runs (8 atoms): from 10 s (45 k-points) to 52 s (7×7×7 k-mesh) on 4 vCPUs (Intel Xeon), summing to 96 s.", "r²SCAN single point with band energies, 2 runs (8 atoms, 96 k-points): 23 s (bands at 542 k-points) and 26 s (bands at 109 k-points) on 16 vCPUs.", "r²SCAN single point with band energies (8 atoms, 96 k-points, bands at 18 k-points): 25 s on 4 vCPUs (Intel Xeon).", "r²SCAN+SOC single point with band energies, 5 runs (8 atoms, 96 k-points): from 14 s (bands at 50 k-points) to 43 s (bands at 38 k-points) on 16 vCPUs, summing to 1.9 min.", "Gaussian-process model of a hybrid's correction to the bands, 3 runs: 1 s each on 4 vCPUs (AMD EPYC), summing to 3 s.", "HSE06+SOC single point with band energies, 2 runs (8 atoms, 16 k-points, light settings): 4.0 min (bands at 13 k-points) and 5.0 min (bands at 18 k-points) on 16 vCPUs (Intel Xeon).", "BoltzTraP2, band interpolation and Boltzmann transport (8 atoms, 6 bands, 113 irreducible k-points): 2 s on 4 vCPUs (AMD EPYC).", "BoltzTraP2, band interpolation and search for valleys (8 atoms, 6 bands, 113 irreducible k-points): 1 s on 4 vCPUs (AMD EPYC).", "Together these used 3.3 vCPU-hours."]}}